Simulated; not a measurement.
{"formula": "CaIrGaSn", "space_group": "C2/m", "property": "band gap", "method": {"name": "HSE06, without phonons or spin–orbit coupling", "program": "dft", "known_error": "In our tests HSE06 closed several narrow gaps, of up to 0.3 eV, and an optical one of 0.75 eV. A zero can also be false where the real crystal has a lower symmetry."}, "values": {"band_gap_eV": 0.0, "band_gap_with_spin_orbit_eV": null}, "structure": {"cell": {"a": 10.725, "b": 4.231, "c": 7.352, "beta": 90.58}, "sites": [["Ca", "4i", 0.0658, 0, 0.273], ["Ir", "4i", 0.2126, 0, 0.7395], ["Ga", "4i", 0.3377, 0, 0.4467], ["Sn", "4i", 0.3556, 0, 0.0498]], "relaxed_in": "r²SCAN", "starting_structure": "a calculated one from the Open Quantum Materials Database"}, "ground_state": {"method": "r²SCAN", "program": "dft", "energy_above_hull_meV_per_atom": 17, "band_gap_eV": 0.0, "band_gap_with_spin_orbit_eV": 0.0, "magnetic_order": "none"}, "notes_on_the_results": {"notes": ["HSE06 with spin–orbit coupling wasn't run, since so plain a metal would have no gap with it either."]}, "run_times": {"this_property": ["HSE06 single point with band energies (8 atoms, 108 k-points, bands at 9 k-points): 30 s on 16 vCPUs (AMD EPYC)."]}}